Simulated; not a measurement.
{"formula": "Hf3Co2", "space_group": "Immm", "property": "relaxed structure and formation energy", "method": {"name": "r²SCAN", "program": "our DFT code", "known_error": "On alloys and other crystals with few anions or none in our tests, it missed measured formation enthalpies by 0.05 eV per atom and volumes by 1.5% on average. Its competing phases and elements may have used any of our builds. Put on one zero, their energies agreed within 0.13 meV per atom in nine of ten, but about one magnetic run in fifty ended in another state."}, "notes": ["A learned potential took the relaxation's first steps, and DFT finished it. No distortion of lower symmetry was looked for, except any that an order of spins or orbitals brings, so the crystal may be unstable against one.", "The values with spin–orbit coupling rest on a further run, with no atom moved. All the others leave it out. In our tests on six compounds, our DFT code and VASP differed by 0.01 eV per atom on average in the coupling's effect on the formation energy.", "The hull is built from a list of measured and predicted phases of these elements, in the same method. Most of those were relaxed by a learned potential and then loosely by DFT, which in a few left the potential's cell as it was.", "In our tests the cohesive energies of 22 transition metals missed by 0.4 eV per atom on average, and a compound carries its elements' errors in proportion.", "The states at the Fermi level are averaged over about 0.1 eV.", "A label such as Hf1 counts that element's sites, in the structure's order.", "The formation energy is relative to hcp Hf and ferromagnetic fcc Co (lower in r²SCAN than its usual form).", "Our list of phases has no other structure of this formula, so none was compared.", "r²SCAN puts the magnetic metals Cr, Fe and Co too low in energy beside many of their compounds, so one that has been made can seem unstable, most of all where that element is among its competing phases. In our tests, the formation energies of CoSb, Co₂P, Zr₂Co, HfCo₂, FeGe, FeSi and Cr₃Si lay about 0.1 to 0.2 eV per atom above measured ones, but those of Pt's alloys with Cr or Fe (CrPt₃, FePt, FePt₃ and Fe₃Pt) lay about as far below."], "structure": {"cell": {"a": 4.01, "b": 5.384, "c": 7.865}, "sites": [["Hf", "2a", 0, 0, 0], ["Hf", "4j", 0.5, 0, 0.2986], ["Co", "4h", 0, 0.2216, 0.5]], "relaxed_in": "r²SCAN", "before_relaxation": {"source": "a calculated one from the Alexandria database", "space_group": "Immm", "cell": {"a": 4.002, "b": 5.403, "c": 7.964}, "sites": [["Hf", "2a", 0, 0, 0], ["Hf", "4j", 0.5, 0, 0.299], ["Co", "4h", 0, 0.2218, 0.5]]}}, "values": {"formation_energy_eV_per_atom": -0.159, "energy_above_hull_meV_per_atom": 171, "cohesive_energy_eV_per_atom": 5.87, "band_gap_eV": 0.0, "states_at_fermi_level_per_eV_per_atom": 0.96, "unenhanced_sommerfeld_coefficient_mJ_per_K2_per_mol_of_atoms": 2.26, "density_g_per_cm3": 12.78, "volume_Å3_per_atom": 16.98, "magnetic_order": "none", "formation_energy_with_spin_orbit_eV_per_atom": -0.17, "band_gap_with_spin_orbit_eV": 0.0, "states_at_fermi_level_with_spin_orbit_per_eV_per_atom": 0.95, "dimensions_of_bonding": 3, "is_polar": false, "nearest_neighbours_Å": {"Co–Co": 2.39, "Hf–Co": 2.5}, "neighbours": {"Hf1": "4 Co at 2.50 Å and 8 Hf (4 at 3.09 and 4 at 3.12 Å) [distorted icosahedron]", "Hf2": "6 Co (2 at 2.79 and 4 at 2.82 Å) and 9 Hf at 3.09 to 3.44 Å", "Co": "1 Co at 2.39 Å and 8 Hf (2 at 2.50, 2 at 2.79 and 4 at 2.82 Å)"}, "lowest_mixture_of_other_formulas": [{"formula": "HfCo", "space_group": "Pm-3m", "share_of_atoms": 0.8, "formation_energy_eV_per_atom": -0.412, "structure_is_from": "the Materials Project"}, {"formula": "Hf", "share_of_atoms": 0.2}], "energy_above_that_mixture_meV_per_atom": 171}, "notes_on_the_results": {"notes": ["No lower state came from starting with parallel or opposed spins."]}, "run_times": {"relaxation_and_ground_state": ["The learned potential PET-OMat, first guess at the structure, which DFT may not use (5 atoms): 7 s on 4 vCPUs (AMD EPYC).", "Our DFT code, r²SCAN single point, 9 runs: from 6 s (5 atoms, 128 k-points, spin-polarised) to 62 s (10 atoms, 288 k-points, spin-polarised, light settings) on 4 vCPUs, summing to 2.9 min.", "Our DFT code, r²SCAN single point, 2 runs (10 atoms, 288 k-points, spin-polarised, light settings): 24 to 31 s each on 16 vCPUs (Intel Xeon).", "Our DFT code, r²SCAN relaxation (5 atoms, 576 k-points, 6 steps): 27 s on 4 vCPUs (Intel Xeon).", "Our DFT code, r²SCAN single point with band energies (5 atoms, 576 k-points, bands at 398 k-points): 12 s on 4 vCPUs (AMD EPYC).", "Our DFT code, r²SCAN single point with density of states (5 atoms, 7×7×7 k-mesh, 14×14×14 k-mesh for the density of states): 9 s on 4 vCPUs (AMD EPYC).", "Our DFT code, r²SCAN+SOC single point with density of states (5 atoms, 7×7×7 k-mesh, 14×14×14 k-mesh for the density of states): 23 s on 16 vCPUs (Intel Xeon).", "Together these used 36 vCPU-minutes."]}}